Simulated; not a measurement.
{"formula": "Y3Pt", "space_group": "Cmcm", "property": "magnetic ground state among collinear orders", "method": {"name": "r²SCAN", "program": "dft", "known_error": "On metals with no moment on V to Ni or in an f shell in our tests, it told rightly whether a magnet has a net moment or is an antiferromagnet in 4 of 7, gave moments to 7 of 18 that have no magnetic order, and made weak magnets' moments several times too large. Its competing phases and elements may have used any of our builds. Put on one zero, their energies agreed within 0.13 meV per atom in nine of ten, but about one magnetic run in fifty ended in another state."}, "notes": ["The moments are spins alone, and a site's is that within a sphere whose radius is about 0.4 of its atom's shortest bond.", "A label such as Y1 counts that element's sites, in the structure's order.", "The values with spin–orbit coupling rest on a further run, with no atom moved and the spins started along c. All the others leave it out.", "The polarisation is averaged over about 0.1 eV.", "r²SCAN can give a metal moments that are too large, or that the real one lacks, and can choose the wrong order."], "caution": "Some of these results are doubtful; see the notes after them.", "values": {"magnetic_order": "ferromagnetic", "kind_of_order_is_decided_in_this_method": false, "net_moment_μB_per_formula_unit": 1.34, "magnetisation_T": 0.14, "site_moments_μB": {"Y1": 0.17, "Y2": 0.13, "Pt": 0.06}, "spin_polarisation_at_fermi_level_percent": 26, "with_spin_orbit": {"sizes_of_spin_moments_μB": {"Y": 0.14}, "net_spin_moment_μB_per_formula_unit": 1.33}, "without_it_on_the_same_k_points": {"sizes_of_spin_moments_μB": {"Y": 0.14}, "net_spin_moment_μB_per_formula_unit": 1.36}, "list_of_orders": [{"order": "parallel spins", "energy_meV_per_magnetic_atom": 0}, {"order": "spins opposed in none of the Y1–Y1 pairs at 5.17 Å, none at 6.38 Å and all at 6.49 Å", "energy_meV_per_magnetic_atom": 0.5}, {"order": "spins opposed in half of the Y1–Y1 pairs at 5.17 Å, half at 6.38 Å and none at 6.49 Å", "energy_meV_per_magnetic_atom": 2.6}, {"order": "spins opposed in half of the Y1–Y1 pairs at 5.17 Å, half at 6.38 Å and all at 6.49 Å", "energy_meV_per_magnetic_atom": 7.2}]}, "structure": {"cell": {"a": 3.746, "b": 12.435, "c": 9.621}, "sites": [["Y", "4c", 0, 0.0759, 0.25], ["Y", "8f", 0, 0.3603, 0.0669], ["Pt", "4c", 0, 0.7551, 0.25]], "relaxed_in": "r²SCAN", "starting_structure": "a calculated one from the Alexandria database"}, "ground_state": {"method": "r²SCAN", "program": "dft", "energy_above_hull_meV_per_atom": 37}, "notes_on_the_results": {"notes": ["By their coarse meshes of k-points, the list's energies can be several meV off.", "The crystal lies 37 meV per atom above another structure of this formula, one from the Materials Project in space group Pnma.", "The magnetic order is undecided, since the lowest states are too close to rank with confidence. One of them has opposed spins and no net moment, and the values are for another.", "This is the lowest state found from 12 collinear starts. The list's distances and energies, per Y, are from rougher runs with fewer k-points, on the structure relaxed from parallel spins. With the two compared states relaxed and with the full k-points, the best other state lies within 0.1 meV per Y of it. The list leaves out further states, from +9.6 up."]}}